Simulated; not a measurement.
{"formula": "InVO4", "space_group": "C2/m", "property": "quasiparticle band gap", "method": {"name": "G₀W₀ from r²SCAN with the DFT code's correction for the incomplete basis, without phonons or spin–orbit coupling, but for the values that name the coupling", "program": "The DFT code, with the basis correction from", "known_error": "In our tests on 28 compounds of Ti, V or Cr, G₀W₀ from r²SCAN with the basis correction and the self-energy's diagonal alone missed 9 measured band gaps by 0.3 eV on average (by 6% in the median) and by 0.9 at worst, and was too wide in 7 and too narrow in 2. It lay from 0.27 eV below to 2.61 eV above the 19 measured optical gaps, which excitons can lower, and differed from them by 32% in the median. Spin–orbit coupling was included in 24 of those tests."}, "notes": ["For the gap with spin–orbit coupling, each band edge is moved as the coupling moves it in r²SCAN.", "Excitons absorb light below this gap: by some tens of meV in a covalent semiconductor, by up to several tenths of an eV in an oxide, and by 1 to 4 eV where molecular ions or separate groups, such as NO₂⁻ or VO₄³⁻, hold them.", "Coordinates of k are in the reciprocal axes of the conventional cell.", "The remaining notes are on the crystal's structure and ground state.", "A real form can lie above another if it is made at high pressure or temperature. DFT can also misrank two forms, as r²SCAN puts rutile above anatase, and hcp Co above bcc."], "structure": {"cell": {"a": 10.306, "b": 9.429, "c": 7.058, "beta": 104.82}, "sites": [["In", "4g", 0, 0.1875, 0], ["In", "4i", 0.2112, 0, 0.3684], ["V", "4h", 0, 0.252, 0.5], ["V", "4i", 0.2732, 0, 0.905], ["O", "4i", 0.1412, 0, 0.0388], ["O", "4i", 0.2066, 0, 0.6622], ["O", "8j", 0.0479, 0.1553, 0.313], ["O", "8j", 0.1324, 0.3498, 0.6078], ["O", "8j", 0.1402, 0.3512, 0.027]], "relaxed_in": "r²SCAN", "starting_structure": "a calculated one from the Materials Project"}, "values": {"band_gap_eV": 5.01, "gap_type": "indirect", "valence_top_at": "zone-boundary point k = (1, 0, −0.5)", "conduction_bottom_at": "Γ", "least_direct_gap_eV": 5.11, "least_direct_gap_at": "zone-boundary point k = (1, 0, −0.5)", "numerical_error_eV": 0.25, "quasiparticle_weight_at_valence_top": 0.74, "quasiparticle_weight_at_conduction_bottom": 0.75, "gap_between_the_same_states_in_r²SCAN_eV": 3.35, "gap_between_the_same_states_with_bare_exchange_eV": 15.2, "band_gap_with_spin_orbit_eV": 5.01, "least_direct_gap_with_spin_orbit_eV": 5.11}, "ground_state": {"method": "r²SCAN", "program": "dft", "energy_above_hull_meV_per_atom": 24, "band_gap_eV": 3.35, "magnetic_order": "none"}, "notes_on_the_results": {"notes": ["On 16 k-points, with the screening and the empty bands cut off at 100 eV, G₀W₀'s gap is an unconverged 5.26 eV between the final edge states. Extrapolating the mesh, from 8 and 16 points, changes that by 0.00 eV. The DFT code's own correction for the incomplete basis, taken from two further runs on that finer mesh, one without it and one with it and with the program's own choice of bands and screening cutoff, changes it by −0.25 eV. The numerical error is about ±0.25 eV, mostly from the basis. The basis's share of that error isn't measured for this crystal, but is taken as 40% of the correction, and at least 0.25 eV.", "The compact d levels of V converge very slowly with the basis in GW, so where they form a band edge, the gap rests on the DFT code's correction for that basis, and may be off by a few tenths of an eV. Its accuracy isn't established for V, where the error may be larger.", "Spin–orbit coupling changes r²SCAN's gap by under 0.02 eV.", "As is usual, this G₀W₀ takes only the self-energy's diagonal, and linearises the quasiparticle equation. The weights Z are from the runs without the basis correction.", "The DFT code gives the quasiparticle levels and their correction for the basis, and our own scripts extrapolate them in k-points and interpolate them onto a denser mesh of k-points.", "The remaining notes are on the crystal's structure and ground state.", "The crystal lies 24 meV per atom above another structure of this formula, a measured one (COD 2106117) in space group Cmcm."]}, "run_times": {"this_property": ["G₀W₀@r²SCAN quasiparticle energies with their ground state (24 atoms, 8 k-points, 853 bands, 100 eV screening cutoff): 5.4 min on 4 vCPUs (AMD EPYC).", "G₀W₀@r²SCAN quasiparticle energies with their ground state (24 atoms, 16 k-points, 853 bands, 100 eV screening cutoff): 5.3 min on 16 vCPUs (AMD EPYC).", "r²SCAN single point with band energies, 2 runs (24 atoms, 36 k-points): 23 s (bands at 1 k-point) and 25 s (bands at 4 k-points) on 4 vCPUs (Intel Xeon).", "G₀W₀@r²SCAN quasiparticle energies without the basis correction, with their ground state (24 atoms, 16 k-points, 853 bands, 100 eV screening cutoff): 4.2 min on 4 vCPUs (Intel Xeon).", "G₀W₀@r²SCAN quasiparticle energies with the basis correction, with their ground state (24 atoms, 16 k-points, 569 bands, 101 eV screening cutoff): 4.4 min on 4 vCPUs (Intel Xeon).", "r²SCAN+SOC single point with band energies (24 atoms, 36 k-points, with a search for the band edges): 6.8 min on 16 vCPUs (AMD EPYC).", "Together these used 4.2 vCPU-hours."]}}